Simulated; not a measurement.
{"molecule": "NbMe", "what": "How methylniobium ionises, takes up an electron and breaks into ions, in the gas", "formula": "CH3Nb", "ligands": {"Me": "methyl"}, "about": "Each species is calculated as one molecule in vacuum, in its lowest form found. Molecules are chosen to fill series, and some have never been made.", "series": ["The ions of MMe, in the gas", "The ions of NbX, in the gas", "The ions of NbMeₙ, in the gas", "Ions by the loss of Me from MMe, in the gas", "Ions by the loss of X from NbX, in the gas", "Ions by the loss of Me from NbMeₙ, in the gas"], "method": {"program": "PySCF 2.15.1, with density fitting. Our own code converges most of its orbitals, by direct minimisation, moves the atoms, and does some of its sums in a faster order.", "structures": "Relaxed in ωB97X-D3(BJ) and def2-TZVP (def2-SVP on C and H past 12 atoms), with core potentials beyond Kr, and with diffuse s and p functions for an anion. Differences of its forces gave the harmonic vibrations. Hirshfeld's charges and spins rest on spherical, spin-restricted Hartree–Fock atoms in their ground configurations, with fractional fillings.", "search": "A neutral's shapes, conformers and spins were searched with the learned potential OrbMol-v2, and then with DFT. Each ion was relaxed in its likely spins, first in def2-SVP, from the neutral's structure, from forms that the potential proposed and, with up to 8 atoms, from stretched and bent ones. It's the lowest form that any start reached, even if its bonds changed. Other isomers weren't searched for, and may lie lower.", "energies": "Differences of single points on those structures, with all electrons and scalar relativity (X2C), in x2c-TZVPPall with diffuse s, p and d functions (on H, x2c-TZVPall with a diffuse s). Each electronic state is the lowest found in ωB97X-D3(BJ), and the other methods start from it. Open shells are unrestricted, and so is a singlet where that was found to lower it. The main method is ωB97M-V, whose VV10 term is added after convergence, and B2GP-PLYP is a double hybrid. Each species has the spin that is lowest in ωB97M-V, unless all three other functionals put another lower. PBE0, and r²SCAN more so, tend to spread a hole or an extra electron too widely, which makes such ions too stable. An anion counts only if it holds its electron, in ωB97M-V and at its own structure, since the energy of one that doesn't depends on the basis.", "CCSD(T)": "On BHandHLYP's determinant of the same state, in x2c-QZVPPall with diffuse s to f functions (on H, x2c-TZVPPall with diffuse s and p). The empty orbitals are cut to the natural ones with fillings over about 10⁻⁴, and MP2 adds the rest. The valence is correlated, with the outer core of groups 1 to 12 and the filled d shell of groups 13 and 14. It isn't extrapolated to a complete basis.", "shared_terms": "Every method's value includes the same spin–orbit shift, from two-component X2C with Boettger's screening, in a split-valence basis, with 30% exact and 70% non-collinear Slater exchange, whose spin part is scaled where a transition metal's spin would otherwise change. In tests that scaling itself lowered a state by up to 0.14 eV (2% of an ionisation energy), and which states had it isn't recorded. The shift can also miss much of a degenerate level's lowering, which matters most in small radicals of heavy metals. Adiabatic values and thresholds are for 0 K, with the same unscaled zero-point energies. Vertical ones have none. An affinity is positive where the anion lies below the neutral.", "neutrals_whose_search_was_refined_in_PBE0-D3(BJ)_in_dft": ["CH3"]}, "checks_against_measurements": ["On 24 measured vertical ionisation energies of transition metals' compounds (d⁰ and d¹⁰ halides and oxides, metallocenes and two carbonyls), ωB97M-V is off by a mean of 0.22 eV (2.3%), which passes the limit of 5% that was set beforehand, as do its trends. It had no case like this one, so this counts as unchecked.", "On 23 measured adiabatic ionisation energies of transition metals' compounds (small oxides, carbonyls, Cp compounds and three monofluorides), ωB97M-V is off by a mean of 0.22 eV (2.9%), which passes the limit of 5% that was set beforehand, as do its trends. It had no case like this one, so this counts as unchecked.", "On 36 measured adiabatic electron affinities of transition metals' compounds (mostly oxides and carbonyls, with only two halides), ωB97M-V is off by a mean of 0.20 eV (9.8%), which passes the limit of 12% that was set beforehand, as do its trends. It had no case like this one, so this counts as unchecked.", "On 14 measured vertical detachment energies (two thirds of them of metal halides' closed-shell anions), ωB97M-V is off by a mean of 0.13 eV (2.7%), but that is too few to judge. It gave no value for 1 more. Its mean signed error is -2.0%, and its largest is 0.22 eV. Its differences between related molecules are 17% off, and 5 of the 5 that are clearly not zero have the right sign. The other methods' mean errors are PBE0-D3(BJ) 11.1% on 14, r²SCAN-D4 15.0% on 14, B2GP-PLYP-D3(BJ) 5.4% on 14, CCSD(T) 1.2% on 14.", "On 16 measured thresholds of dissociative ionisation (of halomethanes, three hydrides and three carbonyls), ωB97M-V is off by a mean of 0.25 eV (2.1%), which passes the limit of 3% that was set beforehand, as do its trends. It had no case like this one, so this counts as unchecked.", "Vertical affinities and the other thresholds have no check of their own."], "check_of_the_search": "120 of these molecules, of up to 25 atoms, were drawn at random and calculated again from other starts, with twice the search. Of 63 main-group ones, 59 kept their ionisation energies and adiabatic affinity within 0.05 eV (about 0.5% of an ionisation energy), and in 1 a value changed by over 0.2 eV or only one search found the ion. Of 57 with a transition metal, 54 kept their ionisation energies and adiabatic affinity within 0.05 eV (about 0.5% of an ionisation energy), and in none a value changed by over 0.2 eV or only one search found the ion.", "check_in_a_second_code": "Psi4 1.11 repeated ωB97M-V's single points for 56 small molecules drawn at random, from its own first guess and with no search for the electronic state. Of 99 adiabatic ionisation energies and affinities, 88 agree within 0.02 eV (about 0.2% of an ionisation energy, or 1% of an affinity), and 9 differ by over 0.1 eV. In 8 of those Psi4's total energies are the higher, as they would be if it stopped in a higher state. The median difference is 0.3 meV. ", "doubts": ["One determinant may give only part of the spin–orbit lowering of the free Nb⁺, so thresholds that produce it may be too high.", "One determinant may give only part of the spin–orbit lowering of the free Nb⁻, so thresholds that produce it may be too high.", "Some of these results are doubtful; see the notes after them."], "ionisation": {"vertical_ionisation_energy": {"eV": {"ωB97M-V": 6.67, "PBE0-D3(BJ)": 6.86, "r²SCAN-D4": 6.92, "B2GP-PLYP-D3(BJ)": 6.73, "CCSD(T)": 6.83}, "agreement": "They agree on its sign, and span 0.25 eV (4% of ωB97M-V's).", "of_which_eV": {"spin–orbit": 0.0}}, "adiabatic_ionisation_energy": {"eV": {"ωB97M-V": 6.6, "PBE0-D3(BJ)": 6.76, "r²SCAN-D4": 6.79, "B2GP-PLYP-D3(BJ)": 6.63, "CCSD(T)": 6.69}, "agreement": "They agree on its sign, and span 0.19 eV (3% of ωB97M-V's).", "of_which_eV": {"zero-point": -0.03, "spin–orbit": 0.01}}, "the_ion's_relaxation_from_the_neutral's_structure_in_ωB97M-V_eV": -0.05, "the_orbital_that_is_emptied_in_ωB97M-V": {"percent_on": {"Nb 5s": 64, "Nb 4d": 31}, "rms_radius_Å": 1.9, "without_that_electron_it_is_a": "quartet"}}, "attachment": {"vertical_electron_affinity": {"eV": {"ωB97M-V": 0.65, "PBE0-D3(BJ)": 0.47, "r²SCAN-D4": 0.48, "B2GP-PLYP-D3(BJ)": 0.56, "CCSD(T)": 0.79}, "agreement": "They agree on its sign, and span 0.32 eV (49% of ωB97M-V's).", "of_which_eV": {"spin–orbit": 0.01}}, "adiabatic_electron_affinity": {"eV": {"ωB97M-V": 0.67, "PBE0-D3(BJ)": 0.49, "r²SCAN-D4": 0.49, "B2GP-PLYP-D3(BJ)": 0.59, "CCSD(T)": 0.81}, "agreement": "They agree on its sign, and span 0.32 eV (48% of ωB97M-V's).", "of_which_eV": {"zero-point": 0.02, "spin–orbit": 0.01}}, "anion's_vertical_detachment_energy": {"eV": {"ωB97M-V": 0.67, "PBE0-D3(BJ)": 0.49, "r²SCAN-D4": 0.49, "B2GP-PLYP-D3(BJ)": 0.58, "CCSD(T)": 0.81}, "agreement": "They agree on its sign, and span 0.32 eV (48% of ωB97M-V's).", "of_which_eV": {"spin–orbit": 0.01}}, "the_ion's_relaxation_from_the_neutral's_structure_in_ωB97M-V_eV": 0.0, "the_extra_electron's_orbital_in_the_relaxed_anion_in_ωB97M-V": {"percent_on": {"Nb 5s": 83, "Nb 4d": 6, "beyond the free atoms' filled and partly filled shells": 9}, "rms_radius_Å": 2.9, "without_that_electron_it_is_a": "quintet"}}, "breaking": {"a_threshold_is": "The least energy that an electron has to bring, for two parts at rest in their lowest forms. An ion can appear later than that, since no barrier or rate of breaking is calculated, and attachment happens only at the molecule's resonances, which aren't calculated either. A negative threshold means that the step gives out energy. To break a bond into neutrals or an ion pair, an electron usually has to excite the molecule first, which can take several eV more than the energy given. Only the breaks that are listed were calculated, and another, such as one within a ligand or the loss of H2 or HX, may need less.", "breaks": [{"parts": [{"species": "Nb", "name": "niobium atom", "spins": {"Nb": "sextet", "Nb⁺": "quintet", "Nb⁻": "quintet"}, "in_ωB97M-V_eV": {"adiabatic ionisation energy": 6.59, "adiabatic electron affinity": 0.7}}, {"species": "CH3", "name": "methyl radical", "spins": {"CH3": "doublet", "CH3⁺": "singlet", "CH3⁻": "singlet"}, "in_ωB97M-V_eV": {"adiabatic ionisation energy": 9.74, "adiabatic electron affinity": 0.05}}], "thresholds": [{"bond dissociation energy at 0 K": "NbMe → Nb + CH3", "eV": {"ωB97M-V": 2.52, "PBE0-D3(BJ)": 2.47, "r²SCAN-D4": 2.37, "B2GP-PLYP-D3(BJ)": 2.55, "CCSD(T)": 2.54}, "agreement": "They agree on its sign, and span 0.18 eV (7% of ωB97M-V's).", "of_which_eV": {"zero-point": -0.09, "spin–orbit": 0.01}}, {"dissociative ionisation": "e⁻ + NbMe → Nb⁺ + CH3 + 2 e⁻", "eV": {"ωB97M-V": 9.11, "PBE0-D3(BJ)": 9.35, "r²SCAN-D4": 9.44, "B2GP-PLYP-D3(BJ)": 9.22, "CCSD(T)": 9.3}, "agreement": "They agree on its sign, and span 0.33 eV (4% of ωB97M-V's).", "of_which_eV": {"zero-point": -0.09, "spin–orbit": -0.01}, "dissociation_energy_of_NbMe⁺_into_these_in_ωB97M-V_eV": 2.51}, {"dissociative ionisation": "e⁻ + NbMe → Nb + CH3⁺ + 2 e⁻", "eV": {"ωB97M-V": 12.26, "PBE0-D3(BJ)": 12.47, "r²SCAN-D4": 12.52, "B2GP-PLYP-D3(BJ)": 12.33, "CCSD(T)": 12.34}, "agreement": "They agree on its sign, and span 0.26 eV (2% of ωB97M-V's).", "of_which_eV": {"zero-point": -0.05, "spin–orbit": 0.01}, "dissociation_energy_of_NbMe⁺_into_these_in_ωB97M-V_eV": 5.66}, {"dissociative attachment": "e⁻ + NbMe → Nb⁻ + CH3", "eV": {"ωB97M-V": 1.82, "PBE0-D3(BJ)": 1.98, "r²SCAN-D4": 1.9, "B2GP-PLYP-D3(BJ)": 1.87, "CCSD(T)": 1.68}, "agreement": "They agree on its sign, and span 0.30 eV (16% of ωB97M-V's).", "of_which_eV": {"zero-point": -0.09, "spin–orbit": 0.0}, "dissociation_energy_of_NbMe⁻_into_these_in_ωB97M-V_eV": 2.49}, {"dissociative attachment": "e⁻ + NbMe → Nb + CH3⁻", "eV": {"ωB97M-V": 2.47, "PBE0-D3(BJ)": 2.55, "r²SCAN-D4": 2.5, "B2GP-PLYP-D3(BJ)": 2.6, "CCSD(T)": 2.48}, "agreement": "They agree on its sign, and span 0.13 eV (5% of ωB97M-V's).", "of_which_eV": {"zero-point": -0.12, "spin–orbit": 0.01}, "dissociation_energy_of_NbMe⁻_into_these_in_ωB97M-V_eV": 3.14}, {"ion pair": "e⁻ + NbMe → Nb⁺ + CH3⁻ + e⁻", "eV": {"ωB97M-V": 9.06, "PBE0-D3(BJ)": 9.42, "r²SCAN-D4": 9.57, "B2GP-PLYP-D3(BJ)": 9.27, "CCSD(T)": 9.24}, "agreement": "They agree on its sign, and span 0.51 eV (6% of ωB97M-V's).", "of_which_eV": {"zero-point": -0.12, "spin–orbit": -0.01}}]}], "notes": ["In ωB97M-V the lowest dissociative ionisation here is e⁻ + NbMe → Nb⁺ + CH3 + 2 e⁻, at 9.11 eV. It's the lowest in the other methods too.", "In ωB97M-V the lowest dissociative attachment here is e⁻ + NbMe → Nb⁻ + CH3, at 1.82 eV. It's the lowest in the other methods too."]}, "structures": [{"species": "NbMe", "spin": "quintet", "⟨S²⟩_in_ωB97M-V": 6.01, "spins_relaxed": ["singlet", "triplet", "quintet"], "electronic_energies_of_other_low_spins_over_this_one_eV": {"triplet": {"ωB97M-V": 0.43, "PBE0-D3(BJ)": 0.6, "r²SCAN-D4": 0.53, "B2GP-PLYP-D3(BJ)": 0.43, "note": "This is a mixture of spins (⟨S²⟩ is 2.39 in ωB97M-V), so the pure triplet's gap may differ much."}}, "starts_relaxed": {"by the learned potential": 42, "by DFT": 15}, "in_ωB97X-D3(BJ)": {"parts": [{"part": "Nb", "count": 1, "Hirshfeld_charge_e": 0.25, "Hirshfeld_spin": 3.91}, {"part": "Me", "count": 1, "distances_Å": {"Nb–C": 2.157}, "Hirshfeld_charge_e": -0.25, "Hirshfeld_spin": 0.09}], "zero_point_energy_eV": 0.902, "harmonic_wavenumbers_cm⁻¹": "393 452 524 1181 1406 1437 2987 3068 3100", "atoms_Å": "Nb 0.000 0.000 0.000; C 0.797 -0.609 1.909; H 0.939 -1.692 2.009; H 1.797 -0.145 1.968; H 0.221 -0.243 2.768"}}, {"species": "NbMe⁺", "spin": "quartet", "⟨S²⟩_in_ωB97M-V": 3.76, "spins_relaxed": ["doublet", "quartet", "sextet"], "electronic_energies_of_other_low_spins_over_this_one_eV": {"doublet": {"ωB97M-V": 0.53, "PBE0-D3(BJ)": 0.6, "r²SCAN-D4": 0.57, "B2GP-PLYP-D3(BJ)": 0.57, "note": "This is a mixture of spins (⟨S²⟩ is 1.69 in ωB97M-V), so the pure doublet's gap may differ much."}}, "starts_relaxed": {"by the learned potential": 18, "by DFT": 6}, "in_ωB97X-D3(BJ)": {"parts": [{"part": "Nb", "count": 1, "Hirshfeld_charge_e": 1.0, "Hirshfeld_spin": 2.93}, {"part": "Me", "count": 1, "distances_Å": {"Nb–C": 2.044}, "Hirshfeld_charge_e": 0.0, "Hirshfeld_spin": 0.07}], "zero_point_energy_eV": 0.877, "harmonic_wavenumbers_cm⁻¹": "232 262 624 1191 1362 1365 2927 2992 3188", "atoms_Å": "Nb 0.000 0.000 0.000; C 0.887 -0.747 1.683; H 1.043 -1.795 1.931; H 1.860 -0.217 1.641; H 0.272 -0.257 2.465"}}, {"species": "NbMe⁻", "spin": "quartet", "⟨S²⟩_in_ωB97M-V": 3.87, "spins_relaxed": ["doublet", "quartet", "sextet"], "electronic_energies_of_other_low_spins_over_this_one_eV": {"sextet": {"ωB97M-V": 0.22, "PBE0-D3(BJ)": -0.08, "r²SCAN-D4": -0.17, "B2GP-PLYP-D3(BJ)": 0.18}}, "starts_relaxed": {"by the learned potential": 30, "by DFT": 9}, "in_ωB97X-D3(BJ)": {"parts": [{"part": "Nb", "count": 1, "Hirshfeld_charge_e": -0.57, "Hirshfeld_spin": 2.93}, {"part": "Me", "count": 1, "distances_Å": {"Nb–C": 2.2}, "Hirshfeld_charge_e": -0.43, "Hirshfeld_spin": 0.07}], "zero_point_energy_eV": 0.882, "harmonic_wavenumbers_cm⁻¹": "362 421 466 1130 1418 1436 2943 3016 3039", "atoms_Å": "Nb 0.000 0.000 0.000; C 0.813 -0.610 1.952; H 0.951 -1.698 2.053; H 1.815 -0.147 2.033; H 0.222 -0.252 2.810"}}], "notes_on_the_results": {"doubts": ["The methods disagree on the spin of NbMe⁻: the sextet is lower in PBE0-D3(BJ) and r²SCAN-D4, by up to 0.17 eV. The relaxed NbMe⁻ is taken as the quartet in every method.", "In the reference determinant of B2GP-PLYP-D3(BJ), NbMe⁻ is a mixture of spins (⟨S²⟩ is 4.17, against 3.75 for a pure quartet), which makes B2GP-PLYP-D3(BJ) less sure.", "In r²SCAN-D4, NbMe⁺ at the neutral's structure slid away from the electronic state that it started in.", "In the reference determinant of B2GP-PLYP-D3(BJ), NbMe⁻ at the neutral's structure is a mixture of spins (⟨S²⟩ is 4.16, against 3.75 for a pure quartet), which makes B2GP-PLYP-D3(BJ) less sure."]}, "run_times": ["search over shapes, conformers and spins, with the learned potential OrbMol-v2 (5 atoms): 14 s on 4 vCPUs (AMD EPYC).", "ωB97X-D3(BJ) relaxations of a neutral species, with its vibrations, and its single points in four functionals and with spin–orbit coupling, and its ions at that structure, its Hartree–Fock orbitals and its dipole in small fields, in PySCF, 3 runs (1 to 5 atoms): 35 to 413 s each on 4 vCPUs (AMD EPYC).", "CCSD(T) in a quadruple-zeta basis, in PySCF, 9 runs (1 to 5 atoms): 9 to 621 s each on 4 vCPUs (AMD EPYC, Intel Xeon).", "search over the ions' shapes, conformers and spins, with the learned potential OrbMol-v2, 2 runs (4 to 5 atoms): 16 to 24 s each on 4 vCPUs (AMD EPYC).", "ωB97X-D3(BJ) relaxations of a cation, with its vibrations, and its single points in four functionals and with spin–orbit coupling, in PySCF, 3 runs (1 to 5 atoms): 17 to 465 s each on 4 vCPUs (AMD EPYC).", "ωB97X-D3(BJ) relaxations of an anion, with its vibrations, and its single points in four functionals and with spin–orbit coupling, in PySCF, 3 runs (1 to 5 atoms): 29 to 621 s each on 4 vCPUs (AMD EPYC)."]}